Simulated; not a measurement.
{"step": "Si• + NH₃ → Si–NH₂ + H", "site": "a dangling bond on Si, backed by three C", "place": "0.6 Å into the 4H-SiC from interface 1, the Si face, (0001), of 4H-SiC under SiO₂", "stack": "SiO₂ on the polar faces of 4H-SiC (model 3)", "series": ["a molecule that passivates one dangling bond and frees an H atom (at H183, a dangling bond on Si, backed by three C) in a stack of SiO₂ on the polar faces of 4H-SiC (model 3), by the molecule"], "model": "The clean cell has 280 atoms and is 11.1 × 11.1 Å in the plane. It repeats 15 Å of 4H-SiC and 12 Å of amorphous SiO₂, with no vacuum. In the plane the 4H-SiC has r²SCAN's lattice constant (a = 3.078 Å). The film is one small, fully bonded network of about 2.2 g/cm³, which stands in for the glass. Interface 1 has 11 Si–O bonds to the film, with one C adatom on a hollow between three Si (the H3 site). Interface 2 has six C–Si and three C–O bonds to the film. The cell is one of 48 networks that were annealed by switching bonds under a model of springs, with eight H atoms on chosen sorts of site. The learned potential PET-MAD relaxed the lowest, and r²SCAN chose among eight for a low energy, a clean gap, a small field in the channel and a usual density. The cell was aged until 47 anneals and pushes with PET-MAD proposed nothing that r²SCAN put 0.01 eV lower. r²SCAN then relaxed its atoms and its period. A real interface has many local structures, and this is only one.", "method": "Plane-wave PAW DFT in our DFT code, with waves that fade out about a cutoff of 510 eV and end at 561, the one k-point (¼, ¼, ¼) and 0.01 eV of Gaussian smearing. A model of springs sketched routes for this step, with its possible partners and the sides from which they meet. A learned potential followed those, and proposed 4 routes. The meta-GGA r²SCAN took a single point at each one's top, and relaxed the ends of each, with all atoms free in a fixed lattice. It ran a climbing-image nudged elastic band of five inner images on 2 of them, and the one with about the lowest top is given, with a preference for the named bonds and for low ends. The screened hybrid HSE06 then relaxed that route's ends and band again. The values in the double range-separated hybrid HISS and the long-range corrected hybrid LC-ωPBE are single points on HSE06's structures. The values in r²SCAN+rVV10 and the GGA RPBE are single points on r²SCAN's structures. The periodic images of each stage's fitted dipole are removed by this study's own model of layered dielectrics. Every functional's start, top and end were solved with a search for lower electronic states. This is one step at one site of one model, and another mechanism can be lower. The energies have no vibrations, tunnelling or temperature.", "known_errors": "Against 10 measured activation energies of H₂'s reaction with dangling bonds and of the H's loss, with zero-point terms, HSE06 was 0.35 eV off on average (16% of their size). That missed our marks, but beat predicting no change between like cases. The others' mean misses were: HISS 0.36 eV (17%), r²SCAN 0.39 eV (18%). At the Si and Ge of a channel, its barriers counted from H₂ in the gas were on average 0.33 eV too low (21%), and its energies to free an H atom 0.48 eV too high (18%). Some of the measured barriers count from H₂ dissolved in the oxide, which could move that first error by 0.1 eV (6%) either way. Those are all in Si, SiGe, SiC or SiO₂, and no other material's, passivant's or step's energy was checked. In 162 cases drawn at random, a wider search from another seed found a top over 0.1 eV lower in r²SCAN for 11, by up to 1.05 eV (65% of its barrier). In 124 cases, VASP's r²SCAN barrier on the same structures differed by 0.01 eV on average (0.9%). A site alone was relaxed once from the clean stack's structure, with no search for lower forms. ", "notes": ["In HSE06 and r²SCAN the step between the relaxed ends differs from its name, as Si179–N281 is bonded at both ends.", "In HSE06 and r²SCAN the H that is given off ends bonded to Si176, and not as a free atom."], "conventions": "The reaction energy is the end's less the start's. Each is this route's own local minimum, with the reactants or the products side by side, and their lowest form can lie well under it. Atoms keep their numbers in the clean stack, but for added ones and the site's own H, which follow those, and z runs across the layers. Each near atom is given in one periodic image, so a bond may cross the cell's edge. An IAO charge is an atom's charge in our DFT code's intrinsic atomic orbitals.", "bonds_in_HSE06": {"broken": ["Si176–C181", "N281–H284"], "formed": ["Si176–H284"]}, "reverse_barrier_eV": {"HSE06": 1.69, "HISS": 2.04, "LC-ωPBE": 2.1, "r²SCAN": 1.68, "r²SCAN+rVV10": 1.66, "RPBE": 1.42}, "agreement_of_the_functionals": {"spread_of_the_barrier": "0.16 eV, or 21% of HSE06's barrier", "all_give_the_reaction_energy_one_sign": true}, "paths": {"HSE06": {"distance_along_it_angstrom": [0.0, 0.97, 1.75, 2.72, 3.36, 4.28, 5.08], "uncorrected_energy_eV": [0.0, 0.11, 0.75, -0.65, -0.87, -0.91, -0.94], "lengths_angstrom": {"Si176–C181": [2.07, 2.08, 2.12, 2.74, 2.82, 2.82, 2.82], "Si176–H284": [3.01, 2.52, 1.81, 1.48, 1.47, 1.48, 1.48], "Si179–N281": [1.89, 1.88, 1.78, 1.69, 1.71, 1.72, 1.71], "N281–H284": [1.02, 1.04, 1.5, 2.52, 2.86, 3.02, 3.09]}}, "r²SCAN": {"distance_along_it_angstrom": [0.0, 0.85, 1.67, 2.58, 3.31, 4.18, 5.08], "uncorrected_energy_eV": [0.0, 0.09, 0.65, -0.65, -0.96, -1.0, -1.04], "lengths_angstrom": {"Si176–C181": [2.07, 2.08, 2.13, 2.67, 2.83, 2.83, 2.83], "Si176–H284": [3.01, 2.57, 1.85, 1.48, 1.47, 1.48, 1.48], "Si179–N281": [1.89, 1.88, 1.79, 1.7, 1.71, 1.72, 1.72], "N281–H284": [1.02, 1.04, 1.46, 2.45, 2.88, 2.99, 3.09]}}}, "hydrogen's_vibrations_in_r²SCAN": {"moving_atoms_with_all_others_held": ["H284"], "harmonic_modes_per_cm": {"start": [1046, 1203, 3250], "top": ["1126i", 1058, 1191], "end": [797, 837, 2197]}, "zero_point_energy_to_add_eV": {"barrier": {"H": -0.201, "D": -0.142}, "reverse_barrier": {"H": -0.098, "D": -0.069}, "reaction_energy": {"H": -0.103, "D": -0.073}}}, "electrons_in_HSE06": {"gap of 4H-SiC, eV": 3.13, "start": {"iao_charges": {"N281": -0.7, "H282": 0.34, "H283": 0.35, "H284": 0.35, "Si179": 1.16}, "hirshfeld_spins": {"Si176": 0.39, "C163": 0.09, "C181": 0.09}, "localised orbitals over the valence edge of 4H-SiC": [{"eV": 2.41, "spin": "up", "filling": 1.0, "largest_shares": {"Si176": 0.31, "C181": 0.13, "C163": 0.11, "H284": 0.05}}]}, "top": {"iao_charges": {"N281": -0.77, "H282": 0.31, "H283": 0.33, "H284": 0.1, "Si179": 1.16}, "hirshfeld_spins": {"C181": 0.2, "N281": 0.16, "Si176": 0.16, "H284": 0.15}, "localised orbitals over the valence edge of 4H-SiC": [{"eV": 1.06, "spin": "up", "filling": 1.0, "largest_shares": {"C181": 0.2, "H284": 0.2, "C163": 0.11, "N281": 0.1}}, {"eV": 2.69, "spin": "down", "filling": 0.0, "largest_shares": {"H284": 0.21, "C181": 0.15, "Si176": 0.11, "N281": 0.1}}]}, "end": {"iao_charges": {"N281": -0.94, "H282": 0.32, "H283": 0.3, "H284": -0.12, "Si179": 1.19}, "hirshfeld_spins": {"C181": 0.64}, "localised orbitals over the valence edge of 4H-SiC": [{"eV": 0.05, "spin": "up", "filling": 1.0, "largest_shares": {"C181": 0.5}}, {"eV": 2.99, "spin": "down", "filling": 0.0, "largest_shares": {"C181": 0.4, "Si175": 0.07, "Si170": 0.07}}]}}, "ends_in_HSE06": {"start": [{"atom": "N281", "bonds_angstrom": {"H282": 1.017, "H284": 1.023, "H283": 1.025, "Si179": 1.887}, "bond_angles_degrees": [107.9, 108.1, 108.8, 109.4, 110.0, 112.5]}, {"atom": "H282", "bonds_angstrom": {"N281": 1.017}}, {"atom": "H283", "bonds_angstrom": {"N281": 1.025}}, {"atom": "H284", "bonds_angstrom": {"N281": 1.023}}, {"atom": "Si179", "bonds_angstrom": {"C163": 1.824, "C153": 1.862, "C165": 1.872, "N281": 1.887}, "bond_angles_degrees": [101.3, 105.3, 108.9, 112.1, 112.3, 115.9]}], "end": [{"atom": "N281", "bonds_angstrom": {"H283": 1.009, "H282": 1.01, "Si179": 1.713}, "bond_angles_degrees": [108.7, 115.3, 118.4]}, {"atom": "H282", "bonds_angstrom": {"N281": 1.01}}, {"atom": "H283", "bonds_angstrom": {"N281": 1.009}}, {"atom": "H284", "bonds_angstrom": {"Si176": 1.478}}, {"atom": "Si179", "bonds_angstrom": {"N281": 1.713, "C165": 1.89, "C153": 1.895, "C163": 1.898}, "bond_angles_degrees": [104.9, 107.1, 110.1, 110.2, 110.7, 113.9]}]}, "near_atoms_in_HSE06_angstrom": {"start": {"H284": [0.54, 0.78, 0.7], "N281": [1.15, 1.54, 0.36], "Si176": [-0.86, -0.99, -1.29], "H283": [0.71, 2.43, 0.62], "H282": [2.05, 1.47, 0.82], "C163": [-0.36, 0.93, -2.11], "Si179": [1.29, 1.47, -1.52], "O271": [1.9, -1.38, 0.18], "O260": [-1.66, 2.03, 0.05], "C181": [-1.29, -2.72, -0.23], "O273": [0.97, -0.74, 2.65], "C160": [0.5, -1.99, -2.18], "Si178": [2.11, -1.49, -1.47], "H182": [-1.27, -2.67, 0.85], "Si191": [2.17, -1.4, 1.77], "Si177": [-1.65, 2.12, -1.59], "C153": [2.63, 0.25, -1.98], "C158": [-2.52, -1.27, -2.2], "O254": [-3.58, -0.29, 0.1], "O231": [3.34, -0.42, 2.21], "Si148": [-0.37, 0.94, -3.97], "C165": [1.77, 3.23, -1.92], "O221": [0.08, 4.37, 0.24], "O264": [4.4, 0.93, 0.33], "Si171": [4.35, 0.75, -1.33], "Si180": [0.38, 4.43, -1.42], "Si138": [2.61, 0.23, -3.92], "Si217": [4.59, 0.5, 1.88], "Si150": [1.75, 3.2, -3.9], "O233": [3.7, 3.98, 0.33]}, "top, those over 0.1 Å from the start": {"H284": [0.0, 0.0, 0.0], "N281": [0.92, 1.16, 0.26], "Si176": [-0.81, -0.91, -1.34], "H283": [0.26, 1.81, 0.67], "H282": [1.68, 1.0, 0.91], "O271": [1.91, -1.53, 0.18], "O273": [0.98, -0.84, 2.69], "O231": [3.27, -0.32, 2.09]}, "end, those over 0.1 Å from the start": {"H284": [-0.79, -0.68, -0.04], "N281": [1.32, 1.55, 0.33], "Si176": [-0.8, -0.74, -1.52], "H283": [0.75, 0.88, 0.83], "H282": [1.17, 2.47, 0.73], "Si179": [1.33, 1.49, -1.38], "C181": [-1.39, -3.13, -0.14], "H182": [-1.34, -2.91, 0.92], "O264": [4.52, 0.9, 0.31]}}, "other_routes_in_r²SCAN": ["Its top lies 1.00 eV over the given one's."], "run_times": ["r²SCAN relaxation in our DFT code (280 atoms): 40 s on 16 vCPUs (AMD EPYC).", "r²SCAN single point with a search for lower states in our DFT code, 2 runs (279 to 280 atoms): 90 to 212 s each on 16 vCPUs (AMD EPYC, Intel Xeon).", "sketches of the reaction's routes from a model of springs: 4 s on 2 vCPUs (AMD EPYC).", "searches for saddles and their ends with a learned potential, and not DFT (283 atoms): 49 s on one shared H100.", "r²SCAN single point in our DFT code, 4 runs (283 atoms): 90 to 180 s each on 16 vCPUs (Intel Xeon).", "r²SCAN relaxation of a reaction's end in our DFT code, 11 runs (279 to 283 atoms): 78 to 494 s each on 16 vCPUs (AMD EPYC, AMD EPYC 9755, Intel Xeon).", "r²SCAN elastic band in our DFT code, 2 runs (283 atoms): 2,189 to 2,664 s each on 16 vCPUs (AMD EPYC).", "r²SCAN single point with a search for lower states in our DFT code, 3 runs (283 atoms): 14 to 22 s each on one H100.", "HSE06 relaxation in our DFT code (280 atoms): 263 s on 16 vCPUs (AMD EPYC).", "HSE06 single point with a search for lower states in our DFT code, 2 runs (279 to 280 atoms): 27 to 31 s each on one H200.", "HSE06 relaxation of a reaction's end in our DFT code, 2 runs (283 atoms): 19 to 20 s each on one H100.", "HSE06 elastic band in our DFT code (283 atoms): 222 s on one H100.", "HSE06 single point with a search for lower states in our DFT code, 3 runs (283 atoms): 35 to 52 s each on one H100.", "HSE06 relaxation of a reaction's end in our DFT code (279 atoms): 16 s on one H200.", "HISS single point with a search for lower states in our DFT code, 3 runs (283 atoms): 58 to 76 s each on one H100.", "HISS single point with a search for lower states in our DFT code, 2 runs (279 to 280 atoms): 42 to 70 s each on one H200.", "RPBE single point with a search for lower states in our DFT code, 3 runs (283 atoms): 13 to 20 s each on one H100.", "RPBE single point with a search for lower states in our DFT code, 2 runs (279 to 280 atoms): 58 to 131 s each on 16 vCPUs (AMD EPYC, Intel Xeon).", "r²SCAN+rVV10 single point with a search for lower states in our DFT code, 3 runs (283 atoms): 15 to 23 s each on one H100.", "r²SCAN+rVV10 single point with a search for lower states in our DFT code, 2 runs (279 to 280 atoms): 154 to 174 s each on 16 vCPUs (AMD EPYC, Intel Xeon).", "LC-ωPBE single point with a search for lower states in our DFT code, 3 runs (283 atoms): 72 to 122 s each on one H100.", "LC-ωPBE single point with a search for lower states in our DFT code, 2 runs (279 to 280 atoms): 58 to 70 s each on one H200.", "r²SCAN displacements of hydrogen in our DFT code, 3 runs (283 atoms): 287 to 332 s each on 16 vCPUs (AMD EPYC, Intel Xeon 6975P-C)."]}